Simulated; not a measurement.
{"formula": "Ni2ZrSi", "space_group": "Cmcm", "property": "Bader charges", "method": {"name": "r²SCAN, with Bader's analysis of the density", "program": "our DFT code", "known_error": "In our tests on over 100 crystals, our DFT code's and VASP's mean charges of an element differed by 0.01 e in the median, and by about 0.3 e at most, in perchlorates, where our DFT code's match a calculation with all the electrons."}, "notes": ["A Bader charge is not an oxidation state: in a salt it's usually smaller, and in an alloy it also counts how the atoms share the space.", "Our own script averages the atoms' charges, and gives any maximum of the density on a bond between two like atoms of a non-metal or metalloid to those atoms.", "Electrons between the atoms, as in an electride, count as an atom's unless the density has a maximum there."], "structure": {"cell": {"a": 3.683, "b": 9.332, "c": 6.352}, "sites": [["Ni", "8f", 0, 0.1415, 0.0529], ["Zr", "4c", 0, 0.4337, 0.25], ["Si", "4c", 0, 0.7184, 0.25]], "relaxed_in": "r²SCAN", "starting_structure": "a calculated one from the Alexandria database"}, "values": {"mean_charges_e": {"Ni": -0.69, "Zr": 1.65, "Si": -0.26}, "mean_basin_volumes_Å3": {"Ni": 14.0, "Zr": 13.2, "Si": 13.4}}, "ground_state": {"method": "r²SCAN", "program": "our DFT code", "energy_above_hull_meV_per_atom": 67, "magnetic_order": "none"}, "run_times": {"this_property": ["Our DFT code, r²SCAN single point with Bader charges (8 atoms, 800 k-points): 45 s on 4 vCPUs (Intel Xeon)."]}}